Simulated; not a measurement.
{"formula": "BaCa5Te6", "space_group": "C2/m", "property": "point defect", "of": {"defect": "Ca on Ba's site"}, "method": {"name": "r²SCAN+rVV10 supercell at one k-point, searched from several starting structures in PBEsol, corrected for its size, and set against HSE06's band edges", "program": "VASP 6.6.1, with our DFT code for the band edges and the permittivity, and pydefect 0.10.1 for the correction"}, "notes": ["Charges from +2 to −2 were calculated, in a supercell of 48 atoms whose images lie 12.1 Å apart. There, at one mean-value k-point, away from Γ, VASP relaxed 15 defect structures with PBEsol, and then, with r²SCAN+rVV10, the best at each charge that the defect held. A relaxation stops, often at its first step in the second functional, once it is predicted to gain under 4 meV more in the first or 8 meV in the second, and that gain is counted. One that runs out of steps may have up to 50 meV left. The size correction (after Kumagai and Oba) uses a static permittivity of 11.7 to 12.0 by axis.", "An electron that might trap itself beside it wasn't sought. Only the nearest neighbours are listed, so longer bonds may be left out.", "The remaining notes are on the crystal's structure and ground state.", "The gap in r²SCAN+rVV10 is typically 20 to 30% too narrow, by our tests.", "With spin–orbit coupling a gap in r²SCAN+rVV10 is usually too narrow, so it needn't be nearer the real one than the gap without."], "caution": "Some of these results are doubtful; see the notes after them.", "values": {"host_band_gap_eV": 2.26, "stable_charges": [0], "transition_levels": [], "formation_energy_with_fermi_level_at_valence_band_top_eV": {"0": -0.34}, "formation_energy_with_fermi_level_in_mid_gap_eV": -0.34, "growth_for_these_energies": {"favours_the_defect": "most", "chemical_potentials_from_elements_at_0_K_eV": {"Ca": 0.0, "Ba": -0.37}, "in_equilibrium_with": ["the phases into which the crystal would decompose, in its place", "solid BaTe from the Materials Project", "solid CaTe from the Materials Project"]}}, "structure": {"cell": {"a": 7.926, "b": 13.724, "c": 7.918, "beta": 109.57}, "sites": [["Ba", "2a", 0, 0, 0], ["Ca", "2d", 0, 0.5, 0.5], ["Ca", "4g", 0, 0.3323, 0], ["Ca", "4h", 0, 0.1632, 0.5], ["Te", "4i", 0.2622, 0, 0.7416], ["Te", "8j", 0.2391, 0.3257, 0.7414]], "relaxed_in": "r²SCAN+rVV10", "starting_structure": "a calculated one from the Alexandria database"}, "ground_state": {"method": "r²SCAN+rVV10", "program": "our DFT code", "energy_above_hull_meV_per_atom": 25, "magnetic_order": "none"}, "notes_on_the_results": {"notes": ["Its formation energy is below zero at every Fermi level, so either the crystal takes up this defect in bulk, or a competing phase that would limit it isn't listed.", "Aligned by the mean electrostatic potential, HSE06's valence-band top lies 0.24 eV below r²SCAN+rVV10's, and its conduction-band bottom 0.18 eV above r²SCAN+rVV10's, whose gap is 1.84 eV with the supercell's settings. These values leave out spin–orbit coupling, which narrows the ground state's gap by 0.26 eV. Unless it is said below, a deep level stays put while those edges move, so its depth changes by that edge's shift.", "The defect is neutral at every Fermi level, with no level in the gap.", "At a charge of 0, it has 6 Te at 3.22 Å, where Ba had 6 Te at 3.37 Å.", "These energies put the crystal 25 meV per atom above its competing phases of other formulas, which is within the functional's error, so it is taken as level with them, which narrows the chemical potentials' range or fixes them.", "With the Fermi level at the valence-band top, the formation energy is 0.96 eV at a charge of +2. By these runs that charge is never stable, and in a larger cell the defect may not keep it."], "on_the_method": {"known_error": "This sort of defect wasn't checked systematically, but donors' levels deeper than 0.1 eV were 0.4 eV from measured ones on average, and anion vacancies' 0.6 eV; formation energies were 0.5 eV off for Schottky and Frenkel pairs, nearly all in halides, and a like calculation of neutral oxygen vacancies was 0.8 eV off."}}, "run_times": {"this_property": ["Our DFT code, r²SCAN single point, 2 runs (12 atoms): 14 s (3×3×3 k-mesh) and 36 s (96 k-points) on 4 vCPUs (AMD EPYC).", "Our DFT code, r²SCAN single point with band energies, 2 runs (12 atoms, 3×3×3 k-mesh): 14 s (bands at 52 k-points) and 16 s (bands at 80 k-points) on 16 vCPUs (AMD EPYC).", "Our DFT code, r²SCAN single point with band energies (12 atoms, 3×3×3 k-mesh, bands at 26 k-points): 26 s on 4 vCPUs (AMD EPYC).", "Our DFT code, HSE06 single point with band energies, 2 runs (12 atoms, 3×3×3 k-mesh): 2.3 min (bands at 1 k-point) and 3.0 min (bands at 3 k-points) on 16 vCPUs (Intel Xeon).", "Our DFT code, r²SCAN single point with band energies (12 atoms, 60 k-points, bands at 4 k-points): 8 s on 4 vCPUs (AMD EPYC).", "Our DFT code, r²SCAN DFPT Γ-point phonons, permittivity and Born charges with their ground state (12 atoms, 36 k-points, further k-points of its own for the field's response): 2.3 min on 16 vCPUs (Intel Xeon).", "pydefect, finite-size charge corrections, 15 runs: 1 to 3 s each on 4 vCPUs (AMD EPYC), summing to 24 s.", "Its runs, timed or not, include those on the perfect crystal, and any on an element, but not those behind its hull of competing phases."]}}